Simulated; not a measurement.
{"formula": "RuBi4I2", "space_group": "I4/m", "property": "infrared spectrum", "method": {"name": "r²SCAN+rVV10, from the harmonic vibrations at Γ and the Born charges, with the response to a field in r²SCAN", "program": "dft", "known_error": "In our tests of r²SCAN on 200 measured infrared and Raman lines of 41 crystals, half of the frequencies were within 1.6% and nine in ten within 7%, soft ones worst, but no intensity was compared with a measurement."}, "notes": ["By symmetry, the optical modes are 7Ag + 6Bg + 4Eg, seen in Raman spectra alone; 3Au + 6Eu, seen in infrared spectra alone; and 3Bu, seen in neither.", "Only a few kinds of bond are examined in naming a mode's motion, so it may also stretch others.", "The lines are at their harmonic, transverse frequencies. Stability away from Γ wasn't calculated. Intensities are areas, averaged over directions and for a mole of the formula as it's written. A relative one has the largest as 100, and is null where symmetry forbids the line. Brackets give the direction of the field that is absorbed. Only the main shares of the kinetic energy are given.", "The values leave out spin–orbit coupling."], "caution": "The crystal's structure or ground state is in some doubt; see the notes after the results.", "values": {"infrared_active_lines": 9, "strongest_line_cm-1": 184, "its_intensity_km_per_mol": 709, "total_intensity_km_per_mol": 1272, "highest_polar_longitudinal_frequency_cm-1": 217, "lines": [{"frequency_cm-1": 26, "symmetry": "Ag", "relative_intensity": null, "raman_active": true, "kinetic_energy": "Bi 85%, I 15%"}, {"frequency_cm-1": 35, "symmetry": "Eg", "relative_intensity": null, "raman_active": true, "kinetic_energy": "I 100%"}, {"frequency_cm-1": 36, "symmetry": "Au (∥ c)", "relative_intensity": 4, "raman_active": false, "kinetic_energy": "I 79%, Bi 20%"}, {"frequency_cm-1": 37, "symmetry": "Ag", "relative_intensity": null, "raman_active": true, "kinetic_energy": "Bi 65%, I 35%"}, {"frequency_cm-1": 38, "symmetry": "Bu", "relative_intensity": null, "raman_active": false, "kinetic_energy": "I 96%"}, {"frequency_cm-1": 50, "symmetry": "Eu (⊥ c)", "relative_intensity": 5, "raman_active": false, "kinetic_energy": "Bi 53%, I 45%"}, {"frequency_cm-1": 55, "symmetry": "Bu", "relative_intensity": null, "raman_active": false, "kinetic_energy": "Bi 96%"}, {"frequency_cm-1": 57, "symmetry": "Eg", "relative_intensity": null, "raman_active": true, "kinetic_energy": "Bi 99%"}, {"frequency_cm-1": 64, "symmetry": "Eu (⊥ c)", "relative_intensity": 10, "raman_active": false, "kinetic_energy": "Bi 57%, I 35%"}, {"frequency_cm-1": 65, "symmetry": "Bg", "relative_intensity": null, "raman_active": true, "kinetic_energy": "I 81%, Bi 19%"}, {"frequency_cm-1": 65, "symmetry": "Bu", "relative_intensity": null, "raman_active": false, "kinetic_energy": "Bi 100%"}, {"frequency_cm-1": 71, "symmetry": "Ag", "relative_intensity": null, "raman_active": true, "kinetic_energy": "I 51%, Bi 49%"}, {"frequency_cm-1": 73, "symmetry": "Eg", "relative_intensity": null, "raman_active": true, "kinetic_energy": "Bi 95%"}, {"frequency_cm-1": 75, "symmetry": "Bg", "relative_intensity": null, "raman_active": true, "kinetic_energy": "I 55%, Bi 45%"}, {"frequency_cm-1": 79, "symmetry": "Bg", "relative_intensity": null, "raman_active": true, "kinetic_energy": "Bi 66%, I 34%"}, {"frequency_cm-1": 88, "symmetry": "Eu (⊥ c)", "relative_intensity": 14, "raman_active": false, "kinetic_energy": "I 74%, Bi 25%"}, {"frequency_cm-1": 94, "symmetry": "Au (∥ c)", "relative_intensity": 2, "raman_active": false, "kinetic_energy": "Bi 100%"}, {"frequency_cm-1": 97, "symmetry": "Bg", "relative_intensity": null, "raman_active": true, "kinetic_energy": "Bi 99%"}, {"frequency_cm-1": 99, "symmetry": "Ag", "relative_intensity": null, "raman_active": true, "kinetic_energy": "I 98%"}, {"frequency_cm-1": 105, "symmetry": "Eu (⊥ c)", "relative_intensity": 28, "raman_active": false, "kinetic_energy": "Bi 76%, I 23%"}, {"frequency_cm-1": 114, "symmetry": "Bg", "relative_intensity": null, "raman_active": true, "kinetic_energy": "Bi 90%"}, {"frequency_cm-1": 116, "symmetry": "Ag", "relative_intensity": null, "raman_active": true, "kinetic_energy": "Bi 96%"}, {"frequency_cm-1": 122, "symmetry": "Bg", "relative_intensity": null, "raman_active": true, "kinetic_energy": "Bi 82%, I 18%"}, {"frequency_cm-1": 125, "symmetry": "Eu (⊥ c)", "relative_intensity": 0, "raman_active": false, "kinetic_energy": "Bi 98%"}, {"frequency_cm-1": 143, "symmetry": "Ag", "relative_intensity": null, "raman_active": true, "kinetic_energy": "Bi 99%"}, {"frequency_cm-1": 182, "symmetry": "Eg", "relative_intensity": null, "raman_active": true, "kinetic_energy": "Ru 94%", "motion": "stretches Ru–Bi"}, {"frequency_cm-1": 184, "symmetry": "Au (∥ c)", "relative_intensity": 100, "raman_active": false, "kinetic_energy": "Ru 90%", "motion": "stretches Ru–Bi"}, {"frequency_cm-1": 199, "symmetry": "Eu (⊥ c)", "relative_intensity": 15, "raman_active": false, "kinetic_energy": "Ru 78%, Bi 21%", "motion": "stretches Ru–Bi"}, {"frequency_cm-1": 274, "symmetry": "Ag", "relative_intensity": null, "raman_active": true, "kinetic_energy": "Ru 96%", "motion": "stretches Ru–Bi"}]}, "structure": {"cell": {"a": 11.89, "c": 6.785}, "sites": [["Ru", "4e", 0, 0, 0.2098], ["Bi", "8h", 0.0923, 0.177, 0], ["Bi", "8h", 0.3334, 0.4349, 0], ["I", "8h", 0.1066, 0.6446, 0]], "relaxed_in": "r²SCAN+rVV10", "starting_structure": "a calculated one from the Materials Project"}, "ground_state": {"method": "r²SCAN+rVV10", "program": "dft", "energy_above_hull_meV_per_atom": 0, "magnetic_order": "none"}, "notes_on_the_results": {"notes": ["The Born charges, as means over directions and each element's atoms, are −3.53 for Ru, 2.00 for Bi and −2.24 for I. A line's dipole needn't follow from the mean Born charges, since their principal values run from −7.93 to −1.33 for Ru, from 0.14 to 3.66 for Bi and from −4.04 to −1.10 for I.", "The remaining notes are on the crystal's structure and ground state.", "Spin–orbit coupling narrows the gap in r²SCAN+rVV10 little, if at all. In our tests on such compounds of Pb, Bi or Po, that gap was typically 20 to 30% narrower than HSE06's, which may itself be too wide."]}, "run_times": {"this_property": ["r²SCAN+rVV10 finite-difference Γ-point phonons with their ground state (14 atoms, 96 k-points): 3.9 min on 16 vCPUs (Intel Xeon).", "r²SCAN DFPT permittivity and Born charges with their ground state (14 atoms, 96 k-points, further k-points of its own for the field's response): 69 s on 16 vCPUs (AMD EPYC).", "Together these used 81 vCPU-minutes."]}}